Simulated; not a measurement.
{"what": "Modifying a surface, as before an etch: added O, on bare Si₀.₅Ge₀.₅(100), with buckled dimers (p(2×2))", "coverage": "8 O atoms in the cell, which is 6.5 per nm², or 1 for each (1×1) cell of the unreconstructed face", "series": "The coverage changes, through 1, 2, 4, 8, 12, 16 and 24 in the cell.", "method": "Plane-wave PAW DFT in our DFT code, with a smooth cutoff centred on 570 eV, a Γ-centred 3×3 mesh, a dipole correction, and Gaussian smearing of 0.02 eV, extrapolated to zero. Slabs and gases were relaxed in r²SCAN+rVV10. RPBE, rev-vdW-DF2 and HSE06 are single points on the r²SCAN+rVV10 structures and lattice, and of those only rev-vdW-DF2 has dispersion. The cell keeps the untreated lattice, so a modified layer can be strained. Energies have no zero-point, thermal or spin–orbit terms, and none is a barrier. Each slab's energy had a search for lower electronic states, spin-polarised ones included (a lighter one in HSE06). Each gas is the lowest of a few shapes, in each functional's own lowest spin, which needn't be the measured ground state.", "starting_surface": "Ge₂₈H₁₆Si₂₈, over 122.5 Å². The slab was cut from the bulk crystal, with 7 atomic layers and an H-capped back. The lowest 2 layers and their H are held. The alloy is one random arrangement, with each layer half Ge and every dimer Si–Ge, whereas Ge gathers at a real face.", "search": "Basin hopping with short anneals, on the learned potentials PET-MAD-XS and PET-MAD-S (1.6), which have no spin, tried 5,942 structures, with the added atoms on the surface, in its bonds and beneath it. From the lowest, 200 more were tried on another learned potential. The lowest structures at a neighbouring coverage (after a further search) were also tried here, first on a learned potential. The structure shown was missed by this coverage's own search, and found by a further search from a neighbouring coverage's lowest. The surface's own atoms could move, but none was added or lost. A structure didn't count if a molecule had come off, if two like added atoms had bonded, if one lay among the held atoms, or if it stood over 6 Å above the starting top. In a rebuilt layer Si and Ge could change places, so its mean, and its step from a plain overlayer, can include that gain. DFT calculated 24 of them and relaxed 11, with PET-MAD-S choosing the optimiser's steps. The lowest in this cell needn't be the real surface's form, nor one that it can reach.", "known_errors": "This kind's check against measurements passed for structures, and missed for energies and levels. In r²SCAN+rVV10, 25 bond lengths of adatoms on metals, Si and Ge were off by a mean 1.3% (0.03 Å), and the commonest site was right in all 30 layers, though for I on Ni(100) the lowest structure was a rebuilt one, and not the measured overlayer. It overbound H, O, Cl and I on metals by a mean 12% of the bond to the free atom (0.41 eV in 14 cases, against a mark of 8%), and by 28% in the four with a halogen. On those 14, rev-vdW-DF2 erred by 12% and RPBE by 5%. They take the lowest calculated coverage, which can be below the measured one. In r²SCAN+rVV10, eight changes of a work function, ionisation energy or electron affinity were off by a mean 38% (0.51 eV, against a mark of 25%), and 11 of 12 measured signs were right. The largest error was 87% (2.6 eV), for O on diamond, where the search found a rebuilt layer that the real surface needn't have. No binding energy was checked on a semiconductor. Against nine measured enthalpies of reactions among main-group gases, the bare electronic energies were off by a mean 2% (0.16 eV) in r²SCAN+rVV10, 8% in RPBE, 5% in rev-vdW-DF2 and 2% in HSE06. Against four of tungsten's fluorides, which also lack spin–orbit coupling, r²SCAN+rVV10 overbound by a mean 7% (0.9 eV). Removal energies haven't been checked against measurements, and aren't etch rates. They can jump by several eV between coverages, with how well the hole heals. Of about 1,600 whose remaining atoms another calculation also reached, a fifth were over 10% lower with the rest in its lowest known form. RPBE's removal energies can be far below the others'. In one test each on Si, TiN and HfO₂, relaxing the slabs in RPBE at its own volume raised them by 1, 5 and 19% (up to 0.65 eV), which closed under a fifth of that difference. A second search, twice as hard and from another seed, ended over 0.05 eV a cell above or below the first in 3 of 78 plain overlayers, and in 33 of 76 rebuilt layers. Those 33 differed by a median 3% of the mean reaction energy (0.04 eV), and four by over 10%. On the same structures and one k-point, VASP differed from our DFT code by a mean 0.7% in both 173 reaction energies (0.01 eV) and 100 removal energies (0.03 eV). Lower structures can still have been missed. A rebuilt layer's shift of levels depends on the structure that its search ended in, which all the methods share. In 76 such layers a second search moved it by a mean 22% (0.24 eV) in r²SCAN+rVV10, and by up to 2 eV, with a change of sign. It moved 78 plain overlayers' shifts by a mean 4%, and seven of those by 0.05 to 0.5 eV.", "lowest_structure_in_r²SCAN+rVV10": "Back bonds broken in the cell: 16. Added atoms that lie beneath a neighbour: 5. Atoms other than H, N, O, S and halogens that lie over 1.2 Å from the starting places that they best match: 4 Ge (up to 3.7 Å; 1 lifted by over 1.5 Å, and at most 2.9) and 3 Si (up to 2.4 Å; 1 lifted by over 1.5 Å, and at most 1.8). New bonds among the surface's own atoms: 4 Ge–Si, 2 Si–Si and 4 Ge–Ge.", "reaction_energies_eV (negative is downhill)": [{"reaction": "1/2 O₂(g) → O(surface)", "mean_from_the_starting_surface": {"r²SCAN+rVV10": -4.18, "RPBE": -3.6, "rev-vdW-DF2": -4.01, "HSE06": -4.01}, "methods_on_its_sign": "they agree", "mean_from_4_to_8_in_the_cell": {"r²SCAN+rVV10": -4.36, "RPBE": -3.92, "rev-vdW-DF2": -4.24, "HSE06": -4.2}}, {"reaction": "O(g) → O(surface)", "mean_from_the_starting_surface": {"r²SCAN+rVV10": -7.01, "RPBE": -6.5, "rev-vdW-DF2": -7.09, "HSE06": -6.72}, "methods_on_its_sign": "they agree"}, {"reaction": "H₂O(g) → O(surface) + H₂(g)", "mean_from_the_starting_surface": {"r²SCAN+rVV10": -1.7, "RPBE": -1.24, "rev-vdW-DF2": -1.58, "HSE06": -1.39}, "methods_on_its_sign": "they agree"}], "taking_off_an_atom": {"about": "The energy to take one atom of the surface into the gas, alone or with ligands from within 5 Å. PET-MAD-S ranked up to 12 unlike atoms that have enough within that reach, mostly with only their own and the nearest others, and DFT relaxed what the easiest of those left behind. That had no further search, so each value is an upper bound on its reaction's energy in this cell. A lone atom was taken from a modified site. Bonds and moves are net changes, since a like atom can drop into the hole. Only these products were tried.", "from_this_surface": [{"leaves_as": "Si(g)", "its_unpaired_electrons_in_r²SCAN+rVV10": 2, "energy_eV": {"r²SCAN+rVV10": 6.14, "RPBE": 5.48, "rev-vdW-DF2": 5.76, "HSE06": 5.98}, "methods_on_the_sign": "they agree", "bonds_cut": {"Si–Si": 2, "Ge–Si": 1, "Si–O": 1}, "net_bonds_gained_by_the_rest": {"Si–O": 1}, "atoms_tried": 5, "largest_move_of_the_rest_Å": 1.75}, {"leaves_as": "Ge(g)", "its_unpaired_electrons_in_r²SCAN+rVV10": 2, "energy_eV": {"r²SCAN+rVV10": 5.65, "RPBE": 4.69, "rev-vdW-DF2": 5.26, "HSE06": 5.44}, "methods_on_the_sign": "they agree", "bonds_cut": {"Ge–O": 2}, "net_bonds_gained_by_the_rest": {"Ge–O": 1, "Ge–Ge": -2}, "atoms_tried": 1, "largest_move_of_the_rest_Å": 2.6, "with_the_rest_in_its_lowest_known_form": {"about": "Another calculation reached a lower structure of the remaining atoms, by taking Ge off the surface with added O (8 in the cell), in another structure of that surface. Getting there from this one may take several hops, which weren't calculated.", "energy_eV": {"r²SCAN+rVV10": 5.42, "RPBE": 4.58, "rev-vdW-DF2": 5.18, "HSE06": 5.17}}}, {"leaves_as": "SiO(g)", "its_unpaired_electrons_in_r²SCAN+rVV10": 0, "energy_eV": {"r²SCAN+rVV10": 3.53, "RPBE": 2.35, "rev-vdW-DF2": 2.91, "HSE06": 3.2}, "methods_on_the_sign": "they agree", "bonds_cut": {"Ge–Si": 3, "Si–Si": 1, "Si–O": 2}, "net_bonds_gained_by_the_rest": {"Si–Si": 1, "Ge–Si": 1}, "its_ligands": "It had none of its 1 ligand, and took 1 from other atoms.", "atoms_tried": 7, "largest_move_of_the_rest_Å": 2.69}, {"leaves_as": "GeO(g)", "its_unpaired_electrons_in_r²SCAN+rVV10": 0, "energy_eV": {"r²SCAN+rVV10": 3.93, "RPBE": 3.08, "rev-vdW-DF2": 3.51, "HSE06": 3.73}, "methods_on_the_sign": "they agree", "bonds_cut": {"Ge–O": 1, "Si–O": 1}, "net_bonds_gained_by_the_rest": {"Si–O": 1}, "its_ligands": "It had 1 of its 1 ligand already.", "atoms_tried": 5, "largest_move_of_the_rest_Å": 1.56}], "from_the_starting_surface": [{"leaves_as": "Si(g)", "its_unpaired_electrons_in_r²SCAN+rVV10": 2, "energy_eV": {"r²SCAN+rVV10": 5.72, "RPBE": 4.77, "rev-vdW-DF2": 5.21, "HSE06": 5.53}, "methods_on_the_sign": "they agree", "bonds_cut": {"Ge–Si": 3}, "atoms_tried": 8, "largest_move_of_the_rest_Å": 0.72}, {"leaves_as": "Ge(g)", "its_unpaired_electrons_in_r²SCAN+rVV10": 2, "energy_eV": {"r²SCAN+rVV10": 5.24, "RPBE": 4.19, "rev-vdW-DF2": 4.74, "HSE06": 4.98}, "methods_on_the_sign": "they agree", "bonds_cut": {"Ge–Ge": 3, "Ge–Si": 1}, "net_bonds_gained_by_the_rest": {"Ge–Si": 1}, "atoms_tried": 8, "largest_move_of_the_rest_Å": 2.6}]}, "the_modified_layer": {"about": "All in r²SCAN+rVV10, as means over each group. For the surface's own atoms, two numbers are the values before and after the modification. Bonds are judged by distance. A back bond joins two of the starting surface's atoms, other than H and terminal groups, and counts as broken once it's 25% longer or another atom has gone into it. ICOHP (more negative for a stronger covalent bond, and not a bond energy) and the bond order ICOBI come from our DFT code's own, still provisional projection, and compare only between bonds of the same elements. Bader's charges are left out where their basins are in doubt. Löwdin's depend on the projection, and show only trends.", "added_atoms": [{"atoms": "3 O, bonded to 2 Si, with at least one of those over 0.6 Å above it", "height_over_those_Å": -0.13, "Bader_charge_e": -1.69, "Löwdin_charge_e": -0.82, "O–Si": {"length_Å": 1.638, "range_Å": [1.61, 1.68], "ICOHP_eV": -8.46, "ICOBI": 0.74}}, {"atoms": "3 O, bonded to 2 Si", "height_over_those_Å": 0.53, "Bader_charge_e": -1.68, "Löwdin_charge_e": -0.79, "O–Si": {"length_Å": 1.646, "range_Å": [1.62, 1.68], "ICOHP_eV": -8.39, "ICOBI": 0.76}}, {"atoms": "2 O, bonded to 1 Ge and 1 Si, with at least one of those over 0.6 Å above it", "height_over_those_Å": 0.23, "Bader_charge_e": -1.5, "Löwdin_charge_e": -0.77, "O–Ge": {"length_Å": 1.803, "ICOHP_eV": -6.75, "ICOBI": 0.88}, "O–Si": {"length_Å": 1.617, "ICOHP_eV": -9.34, "ICOBI": 0.81}}], "lowest_and_highest_added_atom_over_the_starting_top_Å": [-1.15, 1.75], "mean_distance_to_the_nearest_like_added_atom_Å": {"O": 2.61}, "the_surface's_atoms": [{"atoms": "1 lifted Ge, bonded to 2 O of the added atoms", "rise_Å": 2.93, "Bader_charge_e": [0.02, 1.35], "change_of_Löwdin_charge_e": 1.06, "back_bonds_an_atom": {"before": 3.0, "kept": 0.0, "broken": 3.0}}, {"atoms": "4 Si, bonded to 1 O of the added atoms", "rise_Å": -0.36, "Bader_charge_e": [0.1, 0.97], "change_of_Löwdin_charge_e": 0.47, "back_bonds_an_atom": {"before": 3.5, "kept": 1.8, "broken": 1.8, "new": {"Ge": 0.8, "Si": 0.5}}, "kept_back_bonds": {"to": "Ge, Si", "length_Å": [2.382, 2.448], "ICOHP_eV": [-5.36, -5.05], "ICOBI": [0.922, 0.844]}}, {"atoms": "1 Si, bonded to 2 O of the added atoms", "rise_Å": -0.06, "Bader_charge_e": [0.23, 1.93], "change_of_Löwdin_charge_e": 1.04, "back_bonds_an_atom": {"before": 4.0, "kept": 2.0, "broken": 2.0}, "kept_back_bonds": {"to": "Ge", "length_Å": [2.427, 2.418], "ICOHP_eV": [-4.94, -5.37], "ICOBI": [0.833, 0.819]}}, {"atoms": "1 Si, bonded to 4 O of the added atoms", "rise_Å": 1.07, "Bader_charge_e": [-0.15, 3.34], "change_of_Löwdin_charge_e": 1.58, "back_bonds_an_atom": {"before": 3.0, "kept": 0.0, "broken": 3.0}}, {"atoms": "1 lifted Si, bonded to 4 O of the added atoms", "rise_Å": 1.79, "Bader_charge_e": [0.1, 3.34], "change_of_Löwdin_charge_e": 1.78, "back_bonds_an_atom": {"before": 4.0, "kept": 0.0, "broken": 4.0}}], "broken_back_bonds_in_the_cell": 16}, "levels_eV": {"about": "The edges are the highest filled and lowest empty levels on the mesh, from the vacuum over the top face. The whole slab's are often states of its untreated back, so the upper half's take only levels with a third or more of their weight above about the starting slab's middle, and can jump by 1 eV or more as a level crosses that share. They are a thin slab's, which may be surface states, and aren't the bulk's ionisation energy or electron affinity.", "edges": {"r²SCAN+rVV10": {"before": {"whole_slab": [-5.28, -4.82], "upper_half": [-5.28, -4.82]}, "after": {"whole_slab": [-4.62, -3.94], "upper_half": [-4.62, -3.94]}}, "HSE06": {"before": {"whole_slab": [-5.42, -4.61], "upper_half": [-5.42, -4.61]}, "after": {"whole_slab": [-4.72, -3.71], "upper_half": [-4.72, -3.71]}}}, "rise_of_the_vacuum_level_over_the_held_atoms'_potential": {"r²SCAN+rVV10": -0.44, "RPBE": -0.41, "rev-vdW-DF2": -0.41, "HSE06": -0.43}}, "other_structures": {"others_that_r²SCAN+rVV10_relaxed_to_within_0.01_to_0.2_eV_a_cell": 2, "some_with_other_sites_or_bonds (which needn't be the next lowest)": [{"r²SCAN+rVV10_energy_above_this_one_eV_a_cell": 0.19, "added_atoms": "4 O bonded to 2 Si; 2 O bonded to 1 Ge and 1 Si, with at least one of those over 0.6 Å above it; 2 O bonded to 2 Si, with at least one of those over 0.6 Å above it. Broken bonds of the surface's own: 10. New ones: 4."}, {"r²SCAN+rVV10_energy_above_this_one_eV_a_cell": 0.53, "added_atoms": "4 O bonded to 2 Si; 2 O bonded to 1 Ge and 1 Si; 2 O bonded to 2 Si, with at least one of those over 0.6 Å above it. Broken bonds of the surface's own: 10. New ones: 3."}]}, "structure": {"about": "Relaxed in r²SCAN+rVV10, in Cartesian Å, and without its 48 deepest atoms.", "cell": [[11.067, 0.0, 0.0], [0.0, 11.067, 0.0], [0.0, 0.0, 29.0]], "added": ["O 0.41 10.63 13.29", "O 2.52 8.83 13.25", "O 9.87 9.86 11.32", "O 4.07 9.62 11.25", "O 1.44 9.76 11.03", "O 0.28 0.97 10.98", "O 2.54 7.44 10.92", "O 8.17 8.11 10.38"], "others": ["Ge 1.46 9.70 14.42", "Ge 4.44 3.36 12.10", "Si 0.21 10.59 11.68", "Si 2.67 8.88 11.64", "Ge 0.18 5.22 11.55", "Ge 2.14 3.65 11.27", "Si 5.99 5.21 11.17", "Ge 7.45 3.24 10.63", "Si 1.36 6.68 10.00", "Si 1.37 1.72 9.96", "Si 9.29 9.23 9.93", "Ge 6.50 1.01 9.87", "Ge 9.68 4.16 9.84", "Si 7.04 7.01 9.80", "Si 4.58 10.22 9.80", "Ge 4.29 4.23 9.70", "Ge 0.02 8.23 8.66", "Si 2.76 0.18 8.64", "Ge 8.29 10.98 8.58", "Si 5.55 8.39 8.56", "Si 8.29 5.56 8.42", "Ge 2.69 5.56 8.42", "Si 11.04 2.79 8.41", "Ge 5.54 2.71 8.30"]}, "run_times": ["r²SCAN+rVV10 relaxation of the starting surface in our DFT code, with other functionals' single points (72 atoms): 2,432 s on 16 vCPUs (Intel Xeon).", "r²SCAN+rVV10 relaxations of a gas in our DFT code, with other functionals' single points, 8 runs (1 to 3 atoms): 29 to 800 s each on 8 vCPUs (AMD EPYC).", "relaxations with the treatment undone, on the learned potential PET-MAD-S (1.6): 29 s on 16 vCPUs (AMD EPYC 9755).", "r²SCAN+rVV10 relaxations of the surfaces that products leave behind, in our DFT code, with other functionals' single points (71 atoms): 6,464 s on 16 vCPUs (AMD EPYC).", "HSE06 single points in our DFT code, from r²SCAN+rVV10's states (71 atoms): 4,249 s on 32 vCPUs (AMD EPYC 9755).", "basin hopping on the learned potentials PET-MAD-XS and PET-MAD-S (1.6), 4 runs (80 atoms): 1,032 to 1,614 s each on 16 vCPUs (AMD EPYC, Intel Xeon).", "random changes to structures, with no calculation: 6 s on 4 vCPUs (AMD EPYC).", "relaxations with a learned potential, and not DFT, 3 runs (80 atoms): 2 to 20 s each on one shared H100.", "r²SCAN+rVV10 relaxations of a coverage's candidates in our DFT code, with other functionals' single points, 2 runs (80 atoms): 1,122 to 10,312 s each on 16 vCPUs (AMD EPYC, Intel Xeon).", "r²SCAN+rVV10 relaxations of the surfaces that products leave behind, in our DFT code, with other functionals' single points (79 atoms): 3,094 s on 32 vCPUs (AMD EPYC).", "HSE06 single points in our DFT code, from r²SCAN+rVV10's states (80 atoms): 147 s on one H100."]}